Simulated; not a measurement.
{"formula": "La4CNCl2", "space_group": "P2/m", "property": "electric field gradients and quadrupole couplings", "method": {"name": "r²SCAN", "program": "dft", "known_error": "In our tests on 74 crystals, 83 quadrupole couplings of various elements lay typically 10% from the measured ones, and within 25% four times in five, though small ones can be far off."}, "notes": ["The gradients are for atoms at rest. Vzz is the tensor's principal value of largest size. A coupling is the size of eQVzz/h, for the isotope's tabulated quadrupole moment Q (Stone, IAEA, INDC(NDS)-0833, 2021). A site's number counts its element's sites in the structure's order."], "caution": "Some of these results are doubtful; see the notes after them.", "values": {"sites": {"La1": {"Vzz_1e21_V_per_m2": -2.39, "asymmetry": 0.18, "isotope": "139La", "quadrupole_coupling_size_MHz": 11.9, "highest_NQR_line_MHz": 2.54}, "La2": {"Vzz_1e21_V_per_m2": 2.4, "asymmetry": 0.84, "isotope": "139La", "quadrupole_coupling_size_MHz": 11.9, "highest_NQR_line_MHz": 2.37}, "C": {"Vzz_1e21_V_per_m2": 0.58, "asymmetry": 0.1}, "N": {"Vzz_1e21_V_per_m2": 0.58, "asymmetry": 0.58, "isotope": "14N", "quadrupole_coupling_size_MHz": 0.286, "highest_NQR_line_MHz": 0.256}, "Cl1": {"Vzz_1e21_V_per_m2": 2.51, "asymmetry": 0.01, "Vzz_axis": "at 42° to its shortest bond (to La)", "isotope": "35Cl", "quadrupole_coupling_size_MHz": 4.97, "highest_NQR_line_MHz": 2.48}, "Cl2": {"Vzz_1e21_V_per_m2": 1.83, "asymmetry": 0.12, "Vzz_axis": "at 48° to its shortest bond (to La)", "isotope": "35Cl", "quadrupole_coupling_size_MHz": 3.61, "highest_NQR_line_MHz": 1.81}}}, "structure": {"cell": {"a": 6.573, "b": 3.809, "c": 7.612, "beta": 106.83}, "sites": [["La", "2m", 0.273, 0, 0.8101], ["La", "2n", 0.2352, 0.5, 0.1923], ["C", "1a", 0, 0, 0], ["N", "1e", 0.5, 0.5, 0], ["Cl", "1f", 0, 0.5, 0.5], ["Cl", "1g", 0.5, 0, 0.5]], "relaxed_in": "r²SCAN", "starting_structure": "a calculated one from the Alexandria database"}, "ground_state": {"method": "r²SCAN", "program": "dft", "energy_above_hull_meV_per_atom": 0, "magnetic_order": "none"}, "notes_on_the_results": {"notes": ["By Löwdin's projections, Cl1's p orbital along the axis of Vzz holds 1.77 electrons, and the two across it 1.83 each on average; Cl2's p orbital along the axis of Vzz holds 1.77 electrons, and the two across it 1.82 each on average. These counts move charge from anions to cations, so they compare only between sites with like neighbours, and to about 0.03 electron. In our tests an imbalance of under 0.2 electron followed the gradient poorly.", "At La1, La2, C and N, a coarser mesh of k-points may change the gradient by up to a quarter, or by 0.04 × 10²¹ V/m² where it is small.", "Where the asymmetry is near 1, Vzz's sign and axis say little."]}, "run_times": {"this_property": ["r²SCAN single point with electric field gradients, 2 runs (8 atoms): 9 s (1,008 k-points) and 14 s (2,160 k-points) on 16 vCPUs (AMD EPYC).", "r²SCAN single point (8 atoms, 480 k-points): 8 s on 16 vCPUs (AMD EPYC).", "Together these used 8.3 vCPU-minutes."]}}